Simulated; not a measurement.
{"material": "amorphous Ga₆₂Zn₃₈ oxide", "nominal_atomic_percent": {"Ga": 26.84, "O": 56.71, "Zn": 16.45}, "how_its_cells_were_made": "The learned potential PET-MAD-S 1.6 cooled 6 melts of about 97 atoms (starting temperature 2600 to 3400 K) at 57 to 76 K/ps, with its pressure corrected to DFT's, to 45% of their starting temperature, and then to 300 K in a few ps. VASP, in r²SCAN+rVV10 without spin, then relaxed each glass's atoms and volume at 0 K. Springs kept the hot anions from pairing. So fast a quench leaves more disorder than a real glass has, and the composition may really crystallise or unmix.", "cell": "Number 2 of 6. One cell's values scatter about the glass's.", "atoms_in_the_cell": {"Ga": 26, "O": 55, "Zn": 16}, "structure": {"method": "A learned potential's quench, last relaxed in r²SCAN+rVV10 by our DFT code.", "cubic_cell_side_angstrom": 10.591, "positions_angstrom": {"Ga": [[8.67, 6.07, 6.99], [5.9, 0.26, 3.88], [7.59, 5.6, 1.42], [9.77, 8.07, 2.15], [2.02, 1.43, 0.7], [3.1, 0.53, 8.79], [7.79, 8.96, 7.14], [2.36, 10.1, 5.77], [6.03, 8.21, 2.13], [10.09, 0.32, 5.8], [8.96, 0.55, 2.59], [4.74, 4.3, 4.7], [6.79, 3.0, 2.47], [0.36, 8.1, 8.05], [10.37, 3.31, 5.93], [10.03, 5.31, 10.32], [7.69, 7.7, 4.37], [8.33, 2.64, 0.02], [0.98, 5.3, 7.69], [3.9, 3.95, 7.92], [3.04, 6.91, 9.35], [10.39, 3.36, 2.34], [5.99, 5.98, 9.3], [4.12, 1.57, 6.36], [1.08, 9.24, 0.02], [1.77, 4.67, 4.52]], "O": [[0.45, 4.81, 1.28], [6.69, 9.24, 3.54], [6.68, 8.32, 5.89], [6.23, 3.47, 4.16], [5.24, 4.32, 9.14], [3.27, 2.74, 0.31], [0.61, 3.94, 9.33], [1.59, 4.14, 6.26], [9.42, 2.01, 1.43], [2.82, 1.19, 5.07], [7.36, 9.29, 8.89], [10.16, 9.25, 9.44], [9.25, 7.83, 7.13], [4.59, 6.05, 5.22], [8.98, 6.89, 0.86], [4.25, 7.71, 2.4], [3.42, 2.18, 8.03], [6.29, 6.58, 0.38], [2.77, 5.32, 8.4], [0.25, 1.73, 6.75], [7.07, 6.16, 7.88], [2.64, 8.94, 4.38], [3.25, 3.92, 3.69], [1.35, 2.22, 2.2], [6.62, 2.13, 0.67], [7.3, 1.27, 3.12], [8.35, 4.18, 2.53], [1.19, 6.98, 6.76], [8.61, 2.89, 5.52], [0.67, 9.54, 6.3], [9.84, 4.73, 7.1], [10.04, 0.45, 4.02], [1.74, 6.38, 3.84], [0.17, 6.45, 9.1], [4.75, 7.35, 8.85], [5.71, 0.85, 5.62], [7.04, 6.81, 2.84], [9.07, 9.66, 1.51], [7.84, 6.03, 5.33], [2.19, 10.24, 1.13], [1.43, 0.85, 9.6], [4.48, 0.54, 2.68], [2.05, 8.45, 9.19], [8.93, 1.86, 9.11], [4.49, 0.09, 9.86], [5.74, 4.4, 1.64], [8.49, 0.06, 6.75], [0.13, 3.87, 4.1], [4.67, 3.44, 6.33], [0.86, 8.03, 1.45], [9.55, 7.89, 3.96], [6.31, 9.29, 0.71], [2.96, 5.99, 0.44], [3.52, 10.34, 7.17], [8.35, 4.5, 10.46]], "Zn": [[5.45, 0.48, 0.89], [0.6, 7.73, 5.07], [5.93, 6.61, 6.39], [8.15, 8.6, 10.59], [5.08, 3.28, 0.15], [2.86, 2.0, 3.37], [7.39, 1.63, 5.94], [2.1, 4.22, 10.53], [8.93, 0.04, 8.86], [3.53, 7.25, 4.26], [3.14, 9.51, 2.59], [5.44, 9.07, 9.46], [0.26, 2.18, 8.64], [8.01, 4.37, 4.47], [4.62, 5.95, 1.46], [1.61, 6.33, 1.89]]}}, "density": {"method": "The volume that VASP's r²SCAN+rVV10 gave after the learned potential's quench.", "known_error": "It was 4% from the measured density (root mean square) in 45 oxide glasses and dense films.", "g_per_cm3": 5.23}, "thermal_conductivity": {"method": "Calculated by the harmonic theory of Allen and Feldman, in r²SCAN+rVV10 without spin, by our plane-wave PAW DFT code. That relaxed the cell's atoms again at its volume, to 0.003 eV/Å, and found its force constants by perturbation theory, at 500 eV and Γ. They were interpolated to 4×4×4 wavevectors, with the long-ranged forces of the Born charges. A mode's diffusivity sums its couplings to the others by the heat flux, and we gave that sum's delta function a Gaussian's standard deviation of 1.1 meV, which is four spacings of the lower half of the modes. The modes have Bose–Einstein statistics, and the structure is frozen at every temperature. Anharmonicity, the long free paths of sound waves, any electrons' heat and a film's interfaces are left out.", "known_error": "It usually reads low, and it failed its check on films. For about 55 bulk oxide glasses at room temperature, it gave a median 0.8 of the measured value, and 0.65 to 1.1 for eight in ten. About a quarter of those were measured as diffusivities, which we multiplied by our own heat capacities. For 19 oxide and nitride films the median was 0.8 too, but that range was 0.5 to 1.6, and it predicted the changes between one laboratory's films no better than assuming none. In–Zn and In–Ga–Zn oxides read 0.45 to 0.75, and no oxide of Hf or Zr could be checked. Other temperatures are nearly unchecked, and the cold values can be much lower still, as Si₃N₄'s was at 100 K.", "at_300_k_w_per_m_k": 0.782, "along_x_y_and_z_at_300_k_w_per_m_k": [0.695, 0.851, 0.801], "by_temperature_w_per_m_k": {"100 K": 0.463, "150 K": 0.596, "200 K": 0.682, "250 K": 0.741, "300 K": 0.782, "400 K": 0.832, "500 K": 0.86, "600 K": 0.877}}, "dielectric_response": {"method": "Perturbation theory in r²SCAN+rVV10 by our DFT code, on a shifted 2×2×2 mesh, with the ions' part from the harmonic modes at Γ. One soft mode can dominate that part in a cell.", "known_error": "These weren't themselves checked against measurements. In 356 oxide cells both constants were a median 2% above those of a method in VASP, whose static constant erred by about 25% against measured oxides. That one was 1.6 to 1.8 times too high for five of nine films with much La or Zr, and only 0.4 to 0.6 of the four highest measured constants, those of Nb₂O₅, SrTa₂O₆, LaLuO₃ and a bismuth borate.", "electronic_dielectric_constant": 3.65, "static_dielectric_constant": 13.7, "mean_born_charges_e": {"Ga": 2.88, "O": -1.97, "Zn": 2.11}}, "run_times": ["r²SCAN+rVV10 relaxation, perturbation theory with a field and Allen–Feldman sums in our DFT code (97 atoms): 538 s on 16 vCPUs (AMD EPYC)."]}